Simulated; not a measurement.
{"formula": "Ta6NbW2", "space_group": "C2/m", "property": "electric field gradients and quadrupole couplings", "method": {"name": "r²SCAN", "program": "dft", "known_error": "In our tests on 74 crystals, 83 quadrupole couplings of various elements lay typically 10% from the measured ones, and within 25% four times in five, though small ones can be far off."}, "notes": ["The gradients are for atoms at rest. Vzz is the tensor's principal value of largest size. A coupling is the size of eQVzz/h, for the isotope's tabulated quadrupole moment Q (Stone, IAEA, INDC(NDS)-0833, 2021). A site's number counts its element's sites in the structure's order.", "Spin–orbit coupling is left out, which can move the gradients at and beside Ta and W. In our tests it moved some heavy elements' by next to nothing, and Bi's in Bi₂Se₃ by over half.", "We haven't compared a gradient at W with measurement, so the known error doesn't cover it."], "caution": "Some of these results are doubtful; see the notes after them.", "values": {"sites": {"Ta1": {"Vzz_1e21_V_per_m2": 3.8, "asymmetry": 0.64, "isotope": "181Ta", "quadrupole_coupling_size_MHz": 291, "highest_NQR_line_MHz": 59.7}, "Ta2": {"Vzz_1e21_V_per_m2": -2.44, "asymmetry": 0.47, "isotope": "181Ta", "quadrupole_coupling_size_MHz": 187, "highest_NQR_line_MHz": 39.1}, "Ta3": {"Vzz_1e21_V_per_m2": -3.94, "asymmetry": 0.63, "isotope": "181Ta", "quadrupole_coupling_size_MHz": 302, "highest_NQR_line_MHz": 62.1}, "Nb": {"Vzz_1e21_V_per_m2": -4.48, "asymmetry": 0.32, "Vzz_axis": "at 35° to its shortest bond (to W)", "isotope": "93Nb", "quadrupole_coupling_size_MHz": 34.7, "highest_NQR_line_MHz": 5.73}, "W": {"Vzz_1e21_V_per_m2": -5.19, "asymmetry": 0.33}}}, "structure": {"cell": {"a": 10.354, "b": 3.256, "c": 9.856, "beta": 108.31}, "sites": [["Ta", "4i", 0.0077, 0, 0.3321], ["Ta", "4i", 0.3292, 0, 0.1147], ["Ta", "4i", 0.3303, 0, 0.4365], ["Nb", "2a", 0, 0, 0], ["W", "4i", 0.3329, 0, 0.7791]], "relaxed_in": "r²SCAN", "starting_structure": "a calculated one from the Alexandria database"}, "ground_state": {"method": "r²SCAN", "program": "dft", "energy_above_hull_meV_per_atom": 12, "magnetic_order": "none"}, "notes_on_the_results": {"notes": ["By Löwdin's projections, Nb's d orbitals hold 4.37 electrons, and dxy + dx²−y² − (dxz + dyz)/2 − dz² is +0.02, with z along the axis of Vzz. These counts move charge from anions to cations, so they compare only between sites with like neighbours, and to about 0.03 electron. A positive imbalance makes Vzz more positive, but uneven p orbitals, which aren't counted, often outweigh it.", "At Ta1, Ta2, Ta3 and W, a coarser mesh of k-points may change the gradient by up to a quarter, or by 0.04 × 10²¹ V/m² where it is small."]}, "run_times": {"this_property": ["r²SCAN single point with electric field gradients, 2 runs (9 atoms): 17 s (1,200 k-points) and 33 s (2,625 k-points) on 16 vCPUs (AMD EPYC).", "r²SCAN single point (9 atoms, 576 k-points): 12 s on 16 vCPUs (AMD EPYC).", "Together these used 17 vCPU-minutes."]}}